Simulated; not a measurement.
{"formula": "Ba3NF3", "space_group": "P2_1/m", "property": "elastic stiffness", "method": {"name": "r²SCAN, from the stresses under strains of about 1% with the atoms relaxed, at 0 K", "program": "dft", "known_error": "In our tests of r²SCAN on semiconductors and insulators without moments, the bulk modulus was typically 6% from the measured one (167 crystals), and the shear modulus 4%, mostly too high (57)."}, "notes": ["The constants are the independent ones, in Voigt's notation, with x along a and y in the plane of a and b.", "The first three moduli are a polycrystal's, as Hill's means of Reuss's and Voigt's bounds, and they give the sound speeds and the Debye temperature. The hydrostatic bulk modulus is a single crystal's, in the limit of zero pressure. The minimum conductivity is Cahill's estimate of what vibrations alone would carry in the same solid fully disordered, at high temperature, and isn't the crystal's.", "An elastically stable crystal can still have unstable vibrations.", "The remaining notes are on the crystal's structure and ground state.", "The gap in r²SCAN is typically 20 to 30% too narrow, by our tests."], "values": {"bulk_modulus_GPa": 47.1, "shear_modulus_GPa": 20.6, "young_modulus_GPa": 54.0, "poisson_ratio": 0.31, "elastically_stable": true, "elastic_constants_GPa": {"C11": 74.7, "C12": 31.8, "C13": 32.0, "C22": 86.8, "C23": 37.0, "C33": 67.1, "C44": 22.4, "C55": 14.8, "C66": 27.4, "C15": -7.8, "C25": -1.0, "C35": -0.8, "C46": 0.6}, "density_g_per_cm3": 5.02, "hydrostatic_bulk_modulus_GPa": 46.4, "bulk_modulus_bounds_GPa": [46.4, 47.8], "shear_modulus_bounds_GPa": [19.8, 21.4], "universal_anisotropy_index": 0.44, "bulk_over_shear_modulus": 2.28, "young_moduli_along_x_y_z_GPa": [52.8, 62.9, 45.7], "linear_compressibilities_along_x_y_z_per_TPa": [8.24, 5.04, 8.25], "longitudinal_sound_speed_km_per_s": 3.85, "transverse_sound_speed_km_per_s": 2.03, "mean_sound_speed_km_per_s": 2.27, "debye_temperature_K": 238, "minimum_lattice_thermal_conductivity_W_per_m_K": 0.55}, "structure": {"cell": {"a": 7.602, "b": 4.052, "c": 10.602, "beta": 102.14}, "sites": [["Ba", "2e", 0.0831, 0.25, 0.3677], ["Ba", "2e", 0.2247, 0.25, 0.9244], ["Ba", "2e", 0.5933, 0.25, 0.3453], ["N", "2e", 0.1675, 0.25, 0.657], ["F", "2e", 0.0103, 0.25, 0.108], ["F", "2e", 0.5544, 0.25, 0.0977], ["F", "2e", 0.6478, 0.25, 0.6053]], "relaxed_in": "r²SCAN", "starting_structure": "a calculated one from the Alexandria database"}, "ground_state": {"method": "r²SCAN", "program": "dft", "energy_above_hull_meV_per_atom": 41, "magnetic_order": "none"}, "run_times": {"this_property": ["r²SCAN relaxation in a fixed cell for the elastic constants, 9 runs (14 atoms, 60 k-points): from 11 s to 19 s (both of those: 4 steps) on 16 vCPUs (AMD EPYC), summing to 2.0 min."]}}